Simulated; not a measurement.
{"formula": "GaSb", "space_group": "F-43m", "property": "band gap", "method": {"name": "HSE06, without phonons or spin–orbit coupling, but for the values that name the coupling", "program": "dft"}, "notes": ["The change that spin–orbit coupling makes to the gap is from HSE06 made self-consistent with it.", "In our tests on 16 gaps under 4 eV, HSE06 with the coupling was 0.2 eV narrower than measured on average, and it can be 1 eV narrower in an ionic crystal."], "values": {"band_gap_eV": 0.87, "gap_type": "direct", "valence_top_at": "Γ", "conduction_bottom_at": "Γ", "least_direct_gap_eV": 0.87, "band_gap_with_spin_orbit_eV": 0.63, "least_direct_gap_with_spin_orbit_eV": 0.63}, "measured": ["The measured band gap is 0.812 eV, extrapolated to 0 K, by photoluminescence, on a bulk sample, taken here to be of the form with space group F-43m (quoted by Liu et al., arXiv:cond-mat/0204296, 2002).", "A measured gap includes the effects of vibrations and of spin–orbit coupling, which usually narrow it, and an optical one is lower again by the exciton's binding. Where the gap is indirect, a value that isn't said to be direct or indirect may be the lowest direct gap.", "Measured: band gap 0.73 eV (zincblende, 300 K).", "Measured: band gap 0.68 eV (sphalerite, 298 K).", "Measured: band gap 0.81 eV (zincblende, 4 K).", "Measured: band gap 0.7 eV (ZnS type, 298 K).", "Measured: band gap 0.68 eV (300 K).", "Measured: band gap 0.7 eV (sphalerite)."], "structure": {"cell": {"a": 6.104}, "sites": [["Ga", "4a", 0, 0, 0], ["Sb", "4c", 0.25, 0.25, 0.25]], "relaxed_in": "r²SCAN+rVV10", "starting_structure": "a calculated one from the Materials Project"}, "ground_state": {"method": "r²SCAN+rVV10", "program": "dft", "energy_above_hull_meV_per_atom": 0, "band_gap_eV": 0.51, "band_gap_with_spin_orbit_eV": 0.3, "magnetic_order": "none"}, "notes_on_the_results": {"on_the_method": {"known_error": "In our tests on 27 semiconductors to which it gave under 1 eV, HSE06 missed the measured gap by 0.2 eV on average."}}, "run_times": {"this_property": ["HSE06 single point with band energies (2 atoms, 7×7×7 k-mesh, bands at 3 k-points): 57 s on 16 vCPUs (Intel Xeon).", "HSE06 single point (2 atoms, 4×4×4 k-mesh): 4 s on 16 vCPUs (AMD EPYC).", "HSE06+SOC single point (2 atoms, 4×4×4 k-mesh): 16 s on 16 vCPUs (AMD EPYC).", "Together these used 21 vCPU-minutes."]}}